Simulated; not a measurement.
{"material": "amorphous Nb₀.₇Mg₀.₃O₂.₀₅ on 4H-SiC", "family": "amorphous insulators on GaN and silicon carbide", "design": {"channel": "4H-SiC", "host": "Nb", "guest": "Mg", "share": 0.3, "nitrogen": 0}, "what": "one periodic stack of amorphous Nb₀.₇Mg₀.₃O₂.₀₅ and 4H-SiC(0001), with two interfaces", "formula": "Mg9Nb22C120H24O76Si120", "method": "Quenched from the melt with the learned potential PET-MAD, and partly relaxed in r²SCAN with the channel's inner planes held. The barriers use this stack's line-up, HSE06 edges for the channel, and dielectric-dependent PBE0 edges for the vibrating glass. The channel is two mirrored halves, whose backs are capped with hydrogen and face each other across a gap.", "check_against_measurements": {"summary": "Barriers for holes were compared with 18 photoemission values from three groups, mostly of simple oxides on GaN. A change of insulator within one group's values was 0.63 eV off, against 1.03 eV for predicting no change, but among the metal oxides alone it was hardly better than predicting no change. Barriers for electrons failed the same check (1.6 eV off, no better than no change), and oxynitrides, the interface's own dipole and the other properties are unchecked.", "properties": {"barrier for holes": {"bar": "missed, with an error in a change of 0.63 eV, where 0.5 was allowed and predicting no change gives 1.03", "least_change_taken_as_resolved": "0.65 eV"}}, "failed": {"barrier for electrons": "an error in a change of 1.63 eV, against a bar of 0.50 and 1.60 for predicting no change"}}, "known_limit": "Against 12 measured cases on GaN and SiC, ten of this method's conduction edges were within about 0.8 eV, as often high as low. MgO's was about 3 eV too low, and that of an oxide of Al and Ti 1.5 eV too high. So a change in the barrier for electrons between insulators was no better than predicting none.", "caveats": ["By our own rule, a cell is partly crystallised if its cations' strongest Bragg peak is over half a perfect crystal's. Glassy ones have 0.15 to 0.4 of it, and some lie between.", "The hybrid's gaps of these glasses can miss those of real films by about 2 eV either way. Silica's is 9.9 eV against a measured 8.9 (Afanas'ev and Stesmans, 2000), and MgO's barriers on GaN are 2.3 eV for holes and 0.1 for electrons, against a measured 1.2 and 2.8 (Supardan and colleagues, 2019)."], "quench_ps": 14.1, "partly_crystallised": false, "strongest_bragg_peak_of_the_cations": 0.339, "barriers_ev": {"electrons": -0.305, "holes": 2.713}, "r2scan_gap_at_one_k_point_ev": 1.793, "largest_force_left_ev_angstrom": 0.25, "structure_from_learned_potential": {"lattice_angstrom": [[9.228, 5.328, 0.0], [-9.228, 5.328, 0.0], [0.0, 0.0, 45.919]], "sites_fractional": [["Si", 0.9975, 0.5012, 0.5976], ["Si", 0.1656, 0.8369, 0.5969], ["Si", 0.0046, 0.0028, 0.5965], ["Si", 0.171, 0.3371, 0.5967], ["Si", 0.3362, 0.6725, 0.5978], ["Si", 0.3331, 0.1717, 0.5966], ["Si", 0.5017, 0.5096, 0.5964], ["Si", 0.6684, 0.8394, 0.5974], ["Si", 0.5036, 0.007, 0.597], ["Si", 0.6703, 0.3405, 0.5974], ["Si", 0.8333, 0.6701, 0.5977], ["Si", 0.8359, 0.1697, 0.5972], ["C", 0.1669, 0.6689, 0.5846], ["C", 0.335, 0.0044, 0.5835], ["C", 0.1683, 0.1705, 0.5824], ["C", 0.3346, 0.5059, 0.583], ["C", 0.5019, 0.839, 0.5833], ["C", 0.5016, 0.3396, 0.584], ["C", 0.6674, 0.6732, 0.5831], ["C", 0.836, 0.0034, 0.5839], ["C", 0.6699, 0.1723, 0.5835], ["C", 0.8345, 0.5033, 0.5828], ["C", 0.0006, 0.8353, 0.5828], ["C", 0.0022, 0.3361, 0.5841], ["Si", 0.1664, 0.6669, 0.5426], ["Si", 0.3335, 0.0007, 0.5422], ["Si", 0.1669, 0.1671, 0.5418], ["Si", 0.3336, 0.5012, 0.542], ["Si", 0.5002, 0.8341, 0.5422], ["Si", 0.5004, 0.3346, 0.5424], ["Si", 0.6667, 0.6679, 0.5422], ["Si", 0.8336, 0.0002, 0.5423], ["Si", 0.6673, 0.1677, 0.5422], ["Si", 0.8335, 0.5005, 0.5422], ["Si", 0.9999, 0.8333, 0.5421], ["Si", 0.0001, 0.3336, 0.5424], ["C", 0.1667, 0.5, 0.5284], ["C", 0.3333, 0.8333, 0.5284], ["C", 0.1667, 1.0, 0.5284], ["C", 0.3333, 0.3333, 0.5284], ["C", 0.5, 0.6667, 0.5284], ["C", 0.5, 0.1667, 0.5284], ["C", 0.6667, 0.5, 0.5284], ["C", 0.8333, 0.8333, 0.5284], ["C", 0.6667, 1.0, 0.5284], ["C", 0.8333, 0.3333, 0.5284], ["C", 0.0, 0.6667, 0.5284], ["C", 0.0, 0.1667, 0.5284], ["Si", 0.1667, 0.5, 0.4871], ["Si", 0.3333, 0.8333, 0.4871], ["Si", 0.1667, 1.0, 0.4871], ["Si", 0.3333, 0.3333, 0.4871], ["Si", 0.5, 0.6667, 0.4871], ["Si", 0.5, 0.1667, 0.4871], ["Si", 0.6667, 0.5, 0.4871], ["Si", 0.8333, 0.8333, 0.4871], ["Si", 0.6667, 1.0, 0.4871], ["Si", 0.8333, 0.3333, 0.4871], ["Si", 0.0, 0.6667, 0.4871], ["Si", 0.0, 0.1667, 0.4871], ["C", 0.1667, 0.6667, 0.4734], ["C", 0.3333, 0.0, 0.4734], ["C", 0.1667, 0.1667, 0.4734], ["C", 0.3333, 0.5, 0.4734], ["C", 0.5, 0.8333, 0.4734], ["C", 0.5, 0.3333, 0.4734], ["C", 0.6667, 0.6667, 0.4734], ["C", 0.8333, 0.0, 0.4734], ["C", 0.6667, 0.1667, 0.4734], ["C", 0.8333, 0.5, 0.4734], ["C", 0.0, 0.8333, 0.4734], ["C", 0.0, 0.3333, 0.4734], ["Si", 0.1667, 0.6667, 0.4323], ["Si", 0.3333, 0.0, 0.4323], ["Si", 0.1667, 0.1667, 0.4323], ["Si", 0.3333, 0.5, 0.4323], ["Si", 0.5, 0.8333, 0.4323], ["Si", 0.5, 0.3333, 0.4323], ["Si", 0.6667, 0.6667, 0.4323], ["Si", 0.8333, 0.0, 0.4323], ["Si", 0.6667, 0.1667, 0.4323], ["Si", 0.8333, 0.5, 0.4323], ["Si", 0.0, 0.8333, 0.4323], ["Si", 0.0, 0.3333, 0.4323], ["C", 1.0, 0.5, 0.4187], ["C", 0.1667, 0.8333, 0.4187], ["C", 0.0, 0.0, 0.4187], ["C", 0.1667, 0.3333, 0.4187], ["C", 0.3333, 0.6667, 0.4187], ["C", 0.3333, 0.1667, 0.4187], ["C", 0.5, 0.5, 0.4187], ["C", 0.6667, 0.8333, 0.4187], ["C", 0.5, 1.0, 0.4187], ["C", 0.6667, 0.3333, 0.4187], ["C", 0.8333, 0.6667, 0.4187], ["C", 0.8333, 0.1667, 0.4187], ["Si", 1.0, 0.5, 0.3775], ["Si", 0.1667, 0.8333, 0.3775], ["Si", 0.0, 0.0, 0.3775], ["Si", 0.1667, 0.3333, 0.3775], ["Si", 0.3333, 0.6667, 0.3775], ["Si", 0.3333, 0.1667, 0.3775], ["Si", 0.5, 0.5, 0.3775], ["Si", 0.6667, 0.8333, 0.3775], ["Si", 0.5, 1.0, 0.3775], ["Si", 0.6667, 0.3333, 0.3775], ["Si", 0.8333, 0.6667, 0.3775], ["Si", 0.8333, 0.1667, 0.3775], ["C", 0.1667, 0.6667, 0.3637], ["C", 0.3333, 0.0, 0.3637], ["C", 0.1667, 0.1667, 0.3637], ["C", 0.3333, 0.5, 0.3637], ["C", 0.5, 0.8333, 0.3637], ["C", 0.5, 0.3333, 0.3637], ["C", 0.6667, 0.6667, 0.3637], ["C", 0.8333, 0.0, 0.3637], ["C", 0.6667, 0.1667, 0.3637], ["C", 0.8333, 0.5, 0.3637], ["C", 0.0, 0.8333, 0.3637], ["C", 0.0, 0.3333, 0.3637], ["H", 0.1667, 0.6667, 0.3404], ["H", 0.3333, 0.0, 0.3404], ["H", 0.1667, 0.1667, 0.3404], ["H", 0.3333, 0.5, 0.3404], ["H", 0.5, 0.8333, 0.3404], ["H", 0.5, 0.3333, 0.3404], ["H", 0.6667, 0.6667, 0.3404], ["H", 0.8333, 0.0, 0.3404], ["H", 0.6667, 0.1667, 0.3404], ["H", 0.8333, 0.5, 0.3404], ["H", 0.0, 0.8333, 0.3404], ["H", 0.0, 0.3333, 0.3404], ["Si", 0.9999, 0.5068, 0.998], ["Si", 0.1638, 0.8347, 0.9984], ["Si", 0.9987, 0.0021, 0.0024], ["Si", 0.168, 0.3393, 0.0002], ["Si", 0.3355, 0.6693, 0.0002], ["Si", 0.3278, 0.1662, 0.9984], ["Si", 0.498, 0.4985, 0.9999], ["Si", 0.6656, 0.8356, 0.0003], ["Si", 0.5032, 0.0025, 0.9995], ["Si", 0.6663, 0.3321, 0.0002], ["Si", 0.8322, 0.6683, 0.001], ["Si", 0.8361, 0.172, 0.9993], ["C", 0.1677, 0.6697, 0.0126], ["C", 0.333, 0.0013, 0.0119], ["C", 0.1669, 0.1711, 0.0141], ["C", 0.3347, 0.5029, 0.0141], ["C", 0.4994, 0.8355, 0.0141], ["C", 0.4979, 0.3316, 0.013], ["C", 0.6645, 0.6671, 0.0133], ["C", 0.8316, 0.0028, 0.0139], ["C", 0.6679, 0.1676, 0.0139], ["C", 0.8323, 0.5005, 0.0135], ["C", 0.9996, 0.8343, 0.0145], ["C", 0.0011, 0.3393, 0.0129], ["Si", 0.1667, 0.6672, 0.0542], ["Si", 0.3331, 0.0001, 0.054], ["Si", 0.1673, 0.1679, 0.0549], ["Si", 0.3336, 0.5005, 0.0549], ["Si", 0.4997, 0.8338, 0.0549], ["Si", 0.4993, 0.3326, 0.0544], ["Si", 0.6661, 0.6666, 0.0547], ["Si", 0.8327, 0.0007, 0.0549], ["Si", 0.6669, 0.1666, 0.0547], ["Si", 0.8334, 0.4998, 0.0546], ["Si", 0.0003, 0.8332, 0.0551], ["Si", 0.0001, 0.3347, 0.0543], ["C", 0.1667, 0.5, 0.0684], ["C", 0.3333, 0.8333, 0.0684], ["C", 0.1667, 1.0, 0.0684], ["C", 0.3333, 0.3333, 0.0684], ["C", 0.5, 0.6667, 0.0684], ["C", 0.5, 0.1667, 0.0684], ["C", 0.6667, 0.5, 0.0684], ["C", 0.8333, 0.8333, 0.0684], ["C", 0.6667, 1.0, 0.0684], ["C", 0.8333, 0.3333, 0.0684], ["C", 0.0, 0.6667, 0.0684], ["C", 0.0, 0.1667, 0.0684], ["Si", 0.1667, 0.5, 0.1097], ["Si", 0.3333, 0.8333, 0.1097], ["Si", 0.1667, 1.0, 0.1097], ["Si", 0.3333, 0.3333, 0.1097], ["Si", 0.5, 0.6667, 0.1097], ["Si", 0.5, 0.1667, 0.1097], ["Si", 0.6667, 0.5, 0.1097], ["Si", 0.8333, 0.8333, 0.1097], ["Si", 0.6667, 1.0, 0.1097], ["Si", 0.8333, 0.3333, 0.1097], ["Si", 0.0, 0.6667, 0.1097], ["Si", 0.0, 0.1667, 0.1097], ["C", 0.1667, 0.6667, 0.1234], ["C", 0.3333, 0.0, 0.1234], ["C", 0.1667, 0.1667, 0.1234], ["C", 0.3333, 0.5, 0.1234], ["C", 0.5, 0.8333, 0.1234], ["C", 0.5, 0.3333, 0.1234], ["C", 0.6667, 0.6667, 0.1234], ["C", 0.8333, 0.0, 0.1234], ["C", 0.6667, 0.1667, 0.1234], ["C", 0.8333, 0.5, 0.1234], ["C", 0.0, 0.8333, 0.1234], ["C", 0.0, 0.3333, 0.1234], ["Si", 0.1667, 0.6667, 0.1645], ["Si", 0.3333, 0.0, 0.1645], ["Si", 0.1667, 0.1667, 0.1645], ["Si", 0.3333, 0.5, 0.1645], ["Si", 0.5, 0.8333, 0.1645], ["Si", 0.5, 0.3333, 0.1645], ["Si", 0.6667, 0.6667, 0.1645], ["Si", 0.8333, 0.0, 0.1645], ["Si", 0.6667, 0.1667, 0.1645], ["Si", 0.8333, 0.5, 0.1645], ["Si", 0.0, 0.8333, 0.1645], ["Si", 0.0, 0.3333, 0.1645], ["C", 1.0, 0.5, 0.1781], ["C", 0.1667, 0.8333, 0.1781], ["C", 0.0, 0.0, 0.1781], ["C", 0.1667, 0.3333, 0.1781], ["C", 0.3333, 0.6667, 0.1781], ["C", 0.3333, 0.1667, 0.1781], ["C", 0.5, 0.5, 0.1781], ["C", 0.6667, 0.8333, 0.1781], ["C", 0.5, 1.0, 0.1781], ["C", 0.6667, 0.3333, 0.1781], ["C", 0.8333, 0.6667, 0.1781], ["C", 0.8333, 0.1667, 0.1781], ["Si", 1.0, 0.5, 0.2193], ["Si", 0.1667, 0.8333, 0.2193], ["Si", 0.0, 0.0, 0.2193], ["Si", 0.1667, 0.3333, 0.2193], ["Si", 0.3333, 0.6667, 0.2193], ["Si", 0.3333, 0.1667, 0.2193], ["Si", 0.5, 0.5, 0.2193], ["Si", 0.6667, 0.8333, 0.2193], ["Si", 0.5, 1.0, 0.2193], ["Si", 0.6667, 0.3333, 0.2193], ["Si", 0.8333, 0.6667, 0.2193], ["Si", 0.8333, 0.1667, 0.2193], ["C", 0.1667, 0.6667, 0.2331], ["C", 0.3333, 0.0, 0.2331], ["C", 0.1667, 0.1667, 0.2331], ["C", 0.3333, 0.5, 0.2331], ["C", 0.5, 0.8333, 0.2331], ["C", 0.5, 0.3333, 0.2331], ["C", 0.6667, 0.6667, 0.2331], ["C", 0.8333, 0.0, 0.2331], ["C", 0.6667, 0.1667, 0.2331], ["C", 0.8333, 0.5, 0.2331], ["C", 0.0, 0.8333, 0.2331], ["C", 0.0, 0.3333, 0.2331], ["H", 0.1667, 0.6667, 0.2564], ["H", 0.3333, 0.0, 0.2564], ["H", 0.1667, 0.1667, 0.2564], ["H", 0.3333, 0.5, 0.2564], ["H", 0.5, 0.8333, 0.2564], ["H", 0.5, 0.3333, 0.2564], ["H", 0.6667, 0.6667, 0.2564], ["H", 0.8333, 0.0, 0.2564], ["H", 0.6667, 0.1667, 0.2564], ["H", 0.8333, 0.5, 0.2564], ["H", 0.0, 0.8333, 0.2564], ["H", 0.0, 0.3333, 0.2564], ["O", 0.999, 0.5308, 0.9624], ["Mg", 0.9968, 0.7467, 0.8292], ["O", 0.8604, 0.5989, 0.8546], ["Mg", 0.0142, 0.2909, 0.933], ["O", 0.6866, 0.1938, 0.677], ["O", 0.4824, 0.4804, 0.9643], ["O", 0.2885, 0.5591, 0.7979], ["Mg", 0.3397, 0.8496, 0.6545], ["O", 0.0779, 0.1558, 0.9169], ["O", 0.8164, 0.534, 0.9135], ["Nb", 0.1426, 0.9838, 0.6616], ["O", 0.6759, 0.3076, 0.8588], ["O", 0.2601, 0.6743, 0.7349], ["O", 0.6532, 0.8371, 0.965], ["O", 0.3697, 0.904, 0.8522], ["O", 0.9882, 0.8467, 0.6831], ["O", 0.9832, 0.8477, 0.9213], ["Nb", 0.886, 0.294, 0.7782], ["O", 0.6623, 0.85, 0.6339], ["Nb", 0.6966, 0.0281, 0.6631], ["Mg", 0.6677, 0.5191, 0.6558], ["Mg", 0.0013, 0.8843, 0.7734], ["O", 0.8211, 0.6623, 0.6319], ["O", 0.5445, 0.1176, 0.8049], ["O", 0.67, 0.3442, 0.6333], ["Nb", 0.764, 0.5117, 0.7737], ["O", 0.1944, 0.4489, 0.911], ["Nb", 0.8625, 0.7141, 0.7125], ["Nb", 0.4026, 0.7009, 0.759], ["O", 0.0015, 0.4398, 0.8612], ["Nb", 0.9706, 0.6747, 0.9371], ["Nb", 0.1503, 0.5202, 0.8334], ["O", 0.1909, 0.3393, 0.6319], ["O", 0.3804, 0.5008, 0.7532], ["O", 0.1438, 0.8308, 0.9629], ["Nb", 0.3398, 0.508, 0.9369], ["Mg", 0.4976, 0.1777, 0.658], ["O", 0.5107, 0.8507, 0.6778], ["O", 0.8571, 0.3106, 0.9117], ["O", 0.6723, 0.0129, 0.9167], ["O", 0.7076, 0.5643, 0.7404], ["O", 0.8307, 0.162, 0.6334], ["O", 0.3073, 0.5416, 0.8568], ["O", 0.795, 0.1128, 0.7652], ["O", 0.9775, 0.981, 0.8086], ["O", 0.6571, 0.3173, 0.9646], ["Nb", 0.5097, 0.6817, 0.6638], ["O", 0.9814, 0.4855, 0.6333], ["O", 0.1724, 0.847, 0.6327], ["O", 0.1794, 0.1645, 0.681], ["O", 0.3797, 0.8588, 0.9124], ["O", 0.6591, 0.6778, 0.683], ["Nb", 0.5661, 0.2885, 0.8252], ["O", 0.5225, 0.0041, 0.9636], ["O", 0.2265, 0.2297, 0.7932], ["O", 0.191, 0.9403, 0.7962], ["O", 0.263, 0.0349, 0.9055], ["O", 0.4857, 0.3464, 0.6747], ["O", 0.3992, 0.387, 0.9116], ["O", 0.1752, 0.2264, 0.8558], ["Nb", 0.6915, 0.193, 0.9333], ["O", 0.479, 0.4001, 0.8514], ["Nb", 0.3331, 0.3898, 0.8727], ["O", 0.066, 0.358, 0.7524], ["O", 0.5748, 0.8147, 0.7425], ["O", 0.0046, 0.0107, 0.9676], ["O", 0.0963, 0.6989, 0.8991], ["Nb", 0.1488, 0.0748, 0.8279], ["O", 0.5603, 0.2175, 0.9143], ["O", 0.5877, 0.4282, 0.7962], ["O", 0.1424, 0.6813, 0.8255], ["O", 0.3524, 0.5155, 0.6808], ["O", 0.9925, 0.4109, 0.6919], ["Nb", 0.2228, 0.3835, 0.7764], ["O", 0.8665, 0.4263, 0.7518], ["O", 0.7995, 0.0205, 0.6926], ["O", 0.3514, 0.6689, 0.964], ["O", 0.4876, 0.6762, 0.917], ["O", 0.5092, 0.0153, 0.633], ["O", 0.1769, 0.361, 0.9645], ["O", 0.5003, 0.525, 0.6329], ["Nb", 0.5311, 0.8524, 0.9354], ["O", 0.3146, 0.9983, 0.6762], ["O", 0.9994, 0.6888, 0.7287], ["O", 0.3668, 0.1444, 0.8316], ["Mg", 0.4933, 0.3187, 0.9409], ["O", 0.8132, 0.5213, 0.684], ["Nb", 0.3622, 0.9503, 0.8128], ["Nb", 0.8444, 0.4573, 0.8778], ["Mg", 0.0558, 0.5297, 0.7273], ["O", 0.0384, 0.3443, 0.8078], ["O", 0.4016, 0.8366, 0.7883], ["Nb", 0.3146, 0.3352, 0.6629], ["O", 0.8375, 0.6678, 0.9656], ["O", 0.0242, 0.0037, 0.6316], ["O", 0.8865, 0.8668, 0.7382], ["O", 0.7782, 0.3585, 0.8025], ["O", 0.3123, 0.1632, 0.9625], ["O", 0.3516, 0.6874, 0.6335], ["O", 0.8439, 0.1905, 0.9639], ["Mg", 0.7705, 0.9671, 0.7347], ["Nb", 0.8593, 0.3927, 0.6664], ["O", 0.3295, 0.1745, 0.6326], ["Nb", 0.1226, 0.0357, 0.9344], ["Nb", 0.2531, 0.8763, 0.8874], ["O", 0.1193, 0.9221, 0.8534], ["O", 0.8955, 0.6849, 0.7905]]}, "structure_after_r2scan": {"lattice_angstrom": [[9.228, 5.328, 0.0], [-9.228, 5.328, 0.0], [0.0, 0.0, 45.919]], "sites_fractional": [["Si", 0.9957, 0.4963, 0.5971], ["Si", 0.1629, 0.8316, 0.5966], ["Si", 0.0025, 0.9969, 0.597], ["Si", 0.1689, 0.3317, 0.5966], ["Si", 0.334, 0.6663, 0.5973], ["Si", 0.3305, 0.1661, 0.5965], ["Si", 0.4991, 0.5036, 0.596], ["Si", 0.666, 0.8339, 0.5973], ["Si", 0.5006, 0.0004, 0.5968], ["Si", 0.6674, 0.334, 0.597], ["Si", 0.8306, 0.6642, 0.5978], ["Si", 0.8336, 0.1658, 0.5977], ["C", 0.1651, 0.6645, 0.5844], ["C", 0.3328, 0.9996, 0.5836], ["C", 0.1656, 0.1651, 0.5826], ["C", 0.3323, 0.5004, 0.5829], ["C", 0.4998, 0.8338, 0.5832], ["C", 0.4995, 0.3345, 0.584], ["C", 0.6656, 0.6685, 0.5832], ["C", 0.8346, 0.9997, 0.5846], ["C", 0.6675, 0.1667, 0.5836], ["C", 0.8324, 0.4986, 0.5829], ["C", 0.998, 0.8304, 0.5829], ["C", 0.0004, 0.3314, 0.5842], ["Si", 0.1661, 0.666, 0.5425], ["Si", 0.3331, 0.9999, 0.5422], ["Si", 0.1664, 0.1661, 0.5419], ["Si", 0.3332, 0.5003, 0.5419], ["Si", 0.5, 0.8332, 0.5421], ["Si", 0.5, 0.3337, 0.5423], ["Si", 0.6664, 0.6672, 0.5421], ["Si", 0.8335, 0.9998, 0.5425], ["Si", 0.667, 0.1668, 0.5422], ["Si", 0.8332, 0.4997, 0.5421], ["Si", 0.9994, 0.8325, 0.5421], ["Si", 0.9998, 0.3326, 0.5424], ["C", 0.1667, 0.5, 0.5284], ["C", 0.3333, 0.8333, 0.5284], ["C", 0.1667, 1.0, 0.5284], ["C", 0.3333, 0.3333, 0.5284], ["C", 0.5, 0.6667, 0.5284], ["C", 0.5, 0.1667, 0.5284], ["C", 0.6667, 0.5, 0.5284], ["C", 0.8333, 0.8333, 0.5284], ["C", 0.6667, 1.0, 0.5284], ["C", 0.8333, 0.3333, 0.5284], ["C", 0.0, 0.6667, 0.5284], ["C", 0.0, 0.1667, 0.5284], ["Si", 0.1667, 0.5, 0.4871], ["Si", 0.3333, 0.8333, 0.4871], ["Si", 0.1667, 1.0, 0.4871], ["Si", 0.3333, 0.3333, 0.4871], ["Si", 0.5, 0.6667, 0.4871], ["Si", 0.5, 0.1667, 0.4871], ["Si", 0.6667, 0.5, 0.4871], ["Si", 0.8333, 0.8333, 0.4871], ["Si", 0.6667, 1.0, 0.4871], ["Si", 0.8333, 0.3333, 0.4871], ["Si", 0.0, 0.6667, 0.4871], ["Si", 0.0, 0.1667, 0.4871], ["C", 0.1667, 0.6667, 0.4734], ["C", 0.3333, 0.0, 0.4734], ["C", 0.1667, 0.1667, 0.4734], ["C", 0.3333, 0.5, 0.4734], ["C", 0.5, 0.8333, 0.4734], ["C", 0.5, 0.3333, 0.4734], ["C", 0.6667, 0.6667, 0.4734], ["C", 0.8333, 0.0, 0.4734], ["C", 0.6667, 0.1667, 0.4734], ["C", 0.8333, 0.5, 0.4734], ["C", 0.0, 0.8333, 0.4734], ["C", 0.0, 0.3333, 0.4734], ["Si", 0.1667, 0.6667, 0.4323], ["Si", 0.3333, 0.0, 0.4323], ["Si", 0.1667, 0.1667, 0.4323], ["Si", 0.3333, 0.5, 0.4323], ["Si", 0.5, 0.8333, 0.4323], ["Si", 0.5, 0.3333, 0.4323], ["Si", 0.6667, 0.6667, 0.4323], ["Si", 0.8333, 0.0, 0.4323], ["Si", 0.6667, 0.1667, 0.4323], ["Si", 0.8333, 0.5, 0.4323], ["Si", 0.0, 0.8333, 0.4323], ["Si", 0.0, 0.3333, 0.4323], ["C", 1.0, 0.5, 0.4187], ["C", 0.1667, 0.8333, 0.4187], ["C", 0.0, 0.0, 0.4187], ["C", 0.1667, 0.3333, 0.4187], ["C", 0.3333, 0.6667, 0.4187], ["C", 0.3333, 0.1667, 0.4187], ["C", 0.5, 0.5, 0.4187], ["C", 0.6667, 0.8333, 0.4187], ["C", 0.5, 1.0, 0.4187], ["C", 0.6667, 0.3333, 0.4187], ["C", 0.8333, 0.6667, 0.4187], ["C", 0.8333, 0.1667, 0.4187], ["Si", 1.0, 0.5, 0.3775], ["Si", 0.1667, 0.8333, 0.3775], ["Si", 0.0, 0.0, 0.3775], ["Si", 0.1667, 0.3333, 0.3775], ["Si", 0.3333, 0.6667, 0.3775], ["Si", 0.3333, 0.1667, 0.3775], ["Si", 0.5, 0.5, 0.3775], ["Si", 0.6667, 0.8333, 0.3775], ["Si", 0.5, 1.0, 0.3775], ["Si", 0.6667, 0.3333, 0.3775], ["Si", 0.8333, 0.6667, 0.3775], ["Si", 0.8333, 0.1667, 0.3775], ["C", 0.1667, 0.6667, 0.3637], ["C", 0.3333, 0.0, 0.3637], ["C", 0.1667, 0.1667, 0.3637], ["C", 0.3333, 0.5, 0.3637], ["C", 0.5, 0.8333, 0.3637], ["C", 0.5, 0.3333, 0.3637], ["C", 0.6667, 0.6667, 0.3637], ["C", 0.8333, 0.0, 0.3637], ["C", 0.6667, 0.1667, 0.3637], ["C", 0.8333, 0.5, 0.3637], ["C", 0.0, 0.8333, 0.3637], ["C", 0.0, 0.3333, 0.3637], ["H", 0.1667, 0.6667, 0.3404], ["H", 0.3333, 0.0, 0.3404], ["H", 0.1667, 0.1667, 0.3404], ["H", 0.3333, 0.5, 0.3404], ["H", 0.5, 0.8333, 0.3404], ["H", 0.5, 0.3333, 0.3404], ["H", 0.6667, 0.6667, 0.3404], ["H", 0.8333, 0.0, 0.3404], ["H", 0.6667, 0.1667, 0.3404], ["H", 0.8333, 0.5, 0.3404], ["H", 0.0, 0.8333, 0.3404], ["H", 0.0, 0.3333, 0.3404], ["Si", 0.0001, 0.5046, 0.9989], ["Si", 0.1642, 0.8344, 0.9978], ["Si", 0.9997, 0.0019, 0.0013], ["Si", 0.1695, 0.3368, 0.0005], ["Si", 0.3361, 0.6673, 0.9998], ["Si", 0.3298, 0.1638, 0.9982], ["Si", 0.4984, 0.4969, 0.9997], ["Si", 0.666, 0.8335, 0.0003], ["Si", 0.5037, 0.001, 0.9999], ["Si", 0.6655, 0.3298, 0.0008], ["Si", 0.8321, 0.6668, 0.0006], ["Si", 0.8364, 0.1701, 0.0004], ["C", 0.1684, 0.6692, 0.0122], ["C", 0.3336, 0.9994, 0.0119], ["C", 0.1678, 0.1686, 0.0137], ["C", 0.3352, 0.5017, 0.014], ["C", 0.4998, 0.8339, 0.0139], ["C", 0.498, 0.3302, 0.013], ["C", 0.6651, 0.6658, 0.0131], ["C", 0.8328, 0.0011, 0.0135], ["C", 0.6684, 0.1663, 0.0142], ["C", 0.8321, 0.4992, 0.0135], ["C", 0.9996, 0.834, 0.0138], ["C", 0.0021, 0.3376, 0.0131], ["Si", 0.1671, 0.6673, 0.0541], ["Si", 0.3331, 0.9996, 0.054], ["Si", 0.1675, 0.1672, 0.0547], ["Si", 0.3337, 0.5004, 0.0549], ["Si", 0.4996, 0.8333, 0.0548], ["Si", 0.4991, 0.3323, 0.0545], ["Si", 0.6661, 0.6662, 0.0546], ["Si", 0.833, 0.0001, 0.0548], ["Si", 0.6668, 0.1663, 0.055], ["Si", 0.8331, 0.4996, 0.0547], ["Si", 0.0001, 0.8333, 0.0547], ["Si", 0.0004, 0.3345, 0.0545], ["C", 0.1667, 0.5, 0.0684], ["C", 0.3333, 0.8333, 0.0684], ["C", 0.1667, 1.0, 0.0684], ["C", 0.3333, 0.3333, 0.0684], ["C", 0.5, 0.6667, 0.0684], ["C", 0.5, 0.1667, 0.0684], ["C", 0.6667, 0.5, 0.0684], ["C", 0.8333, 0.8333, 0.0684], ["C", 0.6667, 1.0, 0.0684], ["C", 0.8333, 0.3333, 0.0684], ["C", 0.0, 0.6667, 0.0684], ["C", 0.0, 0.1667, 0.0684], ["Si", 0.1667, 0.5, 0.1097], ["Si", 0.3333, 0.8333, 0.1097], ["Si", 0.1667, 1.0, 0.1097], ["Si", 0.3333, 0.3333, 0.1097], ["Si", 0.5, 0.6667, 0.1097], ["Si", 0.5, 0.1667, 0.1097], ["Si", 0.6667, 0.5, 0.1097], ["Si", 0.8333, 0.8333, 0.1097], ["Si", 0.6667, 1.0, 0.1097], ["Si", 0.8333, 0.3333, 0.1097], ["Si", 0.0, 0.6667, 0.1097], ["Si", 0.0, 0.1667, 0.1097], ["C", 0.1667, 0.6667, 0.1234], ["C", 0.3333, 0.0, 0.1234], ["C", 0.1667, 0.1667, 0.1234], ["C", 0.3333, 0.5, 0.1234], ["C", 0.5, 0.8333, 0.1234], ["C", 0.5, 0.3333, 0.1234], ["C", 0.6667, 0.6667, 0.1234], ["C", 0.8333, 0.0, 0.1234], ["C", 0.6667, 0.1667, 0.1234], ["C", 0.8333, 0.5, 0.1234], ["C", 0.0, 0.8333, 0.1234], ["C", 0.0, 0.3333, 0.1234], ["Si", 0.1667, 0.6667, 0.1645], ["Si", 0.3333, 0.0, 0.1645], ["Si", 0.1667, 0.1667, 0.1645], ["Si", 0.3333, 0.5, 0.1645], ["Si", 0.5, 0.8333, 0.1645], ["Si", 0.5, 0.3333, 0.1645], ["Si", 0.6667, 0.6667, 0.1645], ["Si", 0.8333, 0.0, 0.1645], ["Si", 0.6667, 0.1667, 0.1645], ["Si", 0.8333, 0.5, 0.1645], ["Si", 0.0, 0.8333, 0.1645], ["Si", 0.0, 0.3333, 0.1645], ["C", 1.0, 0.5, 0.1781], ["C", 0.1667, 0.8333, 0.1781], ["C", 0.0, 0.0, 0.1781], ["C", 0.1667, 0.3333, 0.1781], ["C", 0.3333, 0.6667, 0.1781], ["C", 0.3333, 0.1667, 0.1781], ["C", 0.5, 0.5, 0.1781], ["C", 0.6667, 0.8333, 0.1781], ["C", 0.5, 1.0, 0.1781], ["C", 0.6667, 0.3333, 0.1781], ["C", 0.8333, 0.6667, 0.1781], ["C", 0.8333, 0.1667, 0.1781], ["Si", 1.0, 0.5, 0.2193], ["Si", 0.1667, 0.8333, 0.2193], ["Si", 0.0, 0.0, 0.2193], ["Si", 0.1667, 0.3333, 0.2193], ["Si", 0.3333, 0.6667, 0.2193], ["Si", 0.3333, 0.1667, 0.2193], ["Si", 0.5, 0.5, 0.2193], ["Si", 0.6667, 0.8333, 0.2193], ["Si", 0.5, 1.0, 0.2193], ["Si", 0.6667, 0.3333, 0.2193], ["Si", 0.8333, 0.6667, 0.2193], ["Si", 0.8333, 0.1667, 0.2193], ["C", 0.1667, 0.6667, 0.2331], ["C", 0.3333, 0.0, 0.2331], ["C", 0.1667, 0.1667, 0.2331], ["C", 0.3333, 0.5, 0.2331], ["C", 0.5, 0.8333, 0.2331], ["C", 0.5, 0.3333, 0.2331], ["C", 0.6667, 0.6667, 0.2331], ["C", 0.8333, 0.0, 0.2331], ["C", 0.6667, 0.1667, 0.2331], ["C", 0.8333, 0.5, 0.2331], ["C", 0.0, 0.8333, 0.2331], ["C", 0.0, 0.3333, 0.2331], ["H", 0.1667, 0.6667, 0.2564], ["H", 0.3333, 0.0, 0.2564], ["H", 0.1667, 0.1667, 0.2564], ["H", 0.3333, 0.5, 0.2564], ["H", 0.5, 0.8333, 0.2564], ["H", 0.5, 0.3333, 0.2564], ["H", 0.6667, 0.6667, 0.2564], ["H", 0.8333, 0.0, 0.2564], ["H", 0.6667, 0.1667, 0.2564], ["H", 0.8333, 0.5, 0.2564], ["H", 0.0, 0.8333, 0.2564], ["H", 0.0, 0.3333, 0.2564], ["O", 0.9963, 0.5243, 0.9631], ["Mg", 0.9551, 0.6568, 0.8306], ["O", 0.8103, 0.5127, 0.8563], ["Mg", 0.0164, 0.2711, 0.9345], ["O", 0.6727, 0.1697, 0.6773], ["O", 0.4838, 0.4778, 0.9641], ["O", 0.2436, 0.4547, 0.8003], ["Mg", 0.3343, 0.836, 0.654], ["O", 0.1059, 0.1548, 0.9137], ["O", 0.8182, 0.5143, 0.9133], ["Nb", 0.1294, 0.9596, 0.6626], ["O", 0.6294, 0.2156, 0.856], ["O", 0.2261, 0.5906, 0.7391], ["O", 0.654, 0.8337, 0.9648], ["O", 0.3423, 0.8287, 0.8543], ["O", 0.9886, 0.8131, 0.6856], ["O", 0.9893, 0.8389, 0.9203], ["Nb", 0.8406, 0.2065, 0.7766], ["O", 0.6595, 0.8419, 0.6339], ["Nb", 0.6859, 0.0067, 0.6633], ["Mg", 0.6628, 0.5025, 0.655], ["Mg", 0.9745, 0.7748, 0.7711], ["O", 0.816, 0.6523, 0.632], ["O", 0.5005, 0.018, 0.8041], ["O", 0.6657, 0.3314, 0.6331], ["Nb", 0.7169, 0.4227, 0.7722], ["O", 0.1768, 0.4522, 0.9153], ["Nb", 0.8519, 0.6603, 0.7122], ["Nb", 0.3703, 0.6068, 0.7612], ["O", 0.9344, 0.351, 0.8605], ["Nb", 0.9612, 0.6508, 0.9368], ["Nb", 0.0916, 0.4162, 0.8355], ["O", 0.1863, 0.3278, 0.6319], ["O", 0.3362, 0.404, 0.7538], ["O", 0.146, 0.8366, 0.9622], ["Nb", 0.3347, 0.496, 0.9353], ["Mg", 0.4902, 0.1622, 0.6579], ["O", 0.4995, 0.832, 0.6778], ["O", 0.857, 0.2876, 0.9139], ["O", 0.6648, 0.0044, 0.9174], ["O", 0.6886, 0.5, 0.7388], ["O", 0.826, 0.162, 0.6345], ["O", 0.2322, 0.4065, 0.8596], ["O", 0.7513, 0.0268, 0.7631], ["O", 0.9329, 0.8495, 0.8095], ["O", 0.6534, 0.3084, 0.965], ["Nb", 0.4997, 0.661, 0.6635], ["O", 0.9782, 0.4758, 0.6329], ["O", 0.1667, 0.8358, 0.6325], ["O", 0.1694, 0.1442, 0.6812], ["O", 0.378, 0.8582, 0.9147], ["O", 0.6486, 0.6561, 0.6826], ["Nb", 0.5205, 0.1907, 0.8231], ["O", 0.527, 0.0056, 0.9639], ["O", 0.1622, 0.1218, 0.7912], ["O", 0.1583, 0.8356, 0.7945], ["O", 0.2621, 0.0304, 0.9008], ["O", 0.4784, 0.331, 0.6746], ["O", 0.3813, 0.365, 0.9125], ["O", 0.1081, 0.1078, 0.8544], ["Nb", 0.6884, 0.1771, 0.9365], ["O", 0.414, 0.2831, 0.855], ["Nb", 0.2678, 0.2643, 0.8768], ["O", 0.0256, 0.2796, 0.7521], ["O", 0.5364, 0.7222, 0.7425], ["O", 0.0098, 0.0151, 0.9658], ["O", 0.1018, 0.681, 0.9036], ["Nb", 0.1048, 0.977, 0.8264], ["O", 0.6002, 0.2482, 0.911], ["O", 0.5401, 0.3364, 0.7954], ["O", 0.1086, 0.59, 0.8271], ["O", 0.3429, 0.4964, 0.6804], ["O", 0.9775, 0.3728, 0.6901], ["Nb", 0.1752, 0.2894, 0.7767], ["O", 0.8284, 0.3471, 0.7505], ["O", 0.779, 0.9846, 0.6931], ["O", 0.3541, 0.6673, 0.9636], ["O", 0.4838, 0.6681, 0.9157], ["O", 0.503, 0.0024, 0.633], ["O", 0.1779, 0.3513, 0.9649], ["O", 0.4962, 0.5139, 0.6326], ["Nb", 0.5238, 0.8358, 0.9358], ["O", 0.3065, 0.9828, 0.6762], ["O", 0.9841, 0.6384, 0.7325], ["O", 0.3205, 0.0474, 0.8283], ["Mg", 0.5006, 0.3231, 0.9405], ["O", 0.8056, 0.493, 0.6827], ["Nb", 0.3214, 0.8478, 0.8137], ["Nb", 0.7799, 0.3699, 0.8807], ["Mg", 0.0225, 0.4583, 0.7292], ["O", 0.9847, 0.2508, 0.8074], ["O", 0.376, 0.7351, 0.7923], ["Nb", 0.3048, 0.3139, 0.6628], ["O", 0.8352, 0.6624, 0.965], ["O", 0.0186, 0.9895, 0.6324], ["O", 0.8549, 0.7979, 0.7386], ["O", 0.7239, 0.2605, 0.7996], ["O", 0.3185, 0.1551, 0.9618], ["O", 0.3473, 0.6754, 0.6331], ["O", 0.843, 0.1843, 0.9646], ["Mg", 0.7283, 0.8841, 0.7327], ["Nb", 0.8515, 0.3612, 0.6635], ["O", 0.3256, 0.1657, 0.6326], ["Nb", 0.129, 0.0166, 0.9347], ["Nb", 0.2427, 0.8503, 0.8877], ["O", 0.0949, 0.8343, 0.8537], ["O", 0.8564, 0.5804, 0.7911]]}, "definitions": "The barrier for holes is the channel's valence edge less the insulator's, and that for electrons is the insulator's conduction edge less the channel's. By our own rule, the glass's valence edge passes over one filled level for every 20 anions, which in oxides usually puts it 0.2 to 0.7 eV under the highest, and with nitrogen can put it further. Its conduction edge passes over up to as many empty levels that are spread over fewer than ten atoms.", "run_times": ["r²SCAN and HSE06 on the channel's crystal (8 atoms): 8 s on 16 vCPUs (Intel Xeon).", "melt, quench and vibrations of the glass with PET-MAD, 6 runs (104 atoms): 2,151 to 2,569 s each on 4 vCPUs (AMD EPYC).", "r²SCAN relaxation of the glass in the DFT code, 6 runs (104 atoms): 253 to 961 s each on 16 vCPUs (AMD EPYC, Intel Xeon).", "levels of the glass in the DFT code, once with HSE06 and twice with dielectric-dependent PBE0, 6 runs (104 atoms): 271 to 392 s each on 16 vCPUs (AMD EPYC).", "melt and quench of the insulator on the channel with PET-MAD, 10 runs (275 atoms): 616 to 1,737 s each on 16 vCPUs (AMD EPYC, Intel Xeon).", "r²SCAN relaxation of the stack in the DFT code, 10 runs (371 atoms): 213 to 599 s each on 16 vCPUs (AMD EPYC, Intel Xeon)."]}